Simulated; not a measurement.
{"formula": "NaYS2", "space_group": "R-3m", "property": "lattice thermal conductivity", "of": {"temperature_K": 300}, "method": {"name": "the phonons' Boltzmann equation with three-phonon, four-phonon and isotope scattering, and wave-like tunnelling between branches, on forces from r²SCAN", "program": "The DFT code, phono3py 4.13 and FourPhonon 1.3, with our own scripts for the force constants", "known_error": "In our test of r²SCAN near 300 K on 44 crystals that are bonded in three dimensions, it lay typically 13% above single crystals' measured values and 50% above polycrystals', and one in ten was off by a factor of 2."}, "notes": ["The conductivity is a mean over directions, for the perfect lattice as it is at 0 K, whether or not that survives to this temperature.", "The force constants were fitted to the forces in 108 randomly displaced supercells, with Born charges found by perturbation theory with r²SCAN.", "The strongest bonds set the cubic forces' share, which says little of a loosely held atom.", "The carriers' medians are weighted by the heat that each mode carries, and that of the free path needn't be the product of the other two. These medians follow whichever modes still carry the heat, so more scattering can raise them.", "The carriers' speed along a direction is only its part that way, and the figures that name no direction are of the mean.", "Branches are counted from the lowest at each wavevector.", "The phonons' mesh has 3,249 wavevectors, and a listed mode's share of the heat is that of all its equivalent wavevectors together. The modes nearest Γ also stand for the longer waves that the mesh misses, so their shares, and those of the lowest frequencies, depend on the mesh.", "Tunnelling between branches is in the conductivity, and is left out of the shares of the heat and of the medians.", "The grains' walls are taken to scatter every phonon. The values by axis within one grain have the bulk crystal's tunnelling.", "Wavevectors q are in the reciprocal axes of the conventional cell.", "The remaining notes are on the crystal's structure and ground state.", "The gap in r²SCAN is typically 20 to 30% too narrow, by our tests."], "caution": "The crystal's structure or ground state is in some doubt; see the notes after the results.", "structure": {"cell": {"a": 3.976, "c": 19.862}, "sites": [["Na", "3a", 0, 0, 0], ["Y", "3b", 0, 0, 0.5], ["S", "6c", 0, 0, 0.2428]], "relaxed_in": "r²SCAN", "starting_structure": "a measured one from the Crystallography Open Database"}, "values": {"conductivity_W_per_m_K": 4.7, "conductivity_by_axis_W_per_m_K": {"a": 5.9, "b": 5.9, "c": 2.4}, "isotopically_pure_conductivity_W_per_m_K": 4.7, "conductivity_in_100_nm_grains_W_per_m_K": 3.6, "conductivity_by_axis_within_one_100_nm_grain_W_per_m_K": {"a": 4.7, "b": 4.7, "c": 1.5}, "frequency_below_which_heat_is_carried_in_100_nm_grains_cm-1": {"50%": 93, "90%": 185}, "percent_of_heat_by_the_lowest_three_branches_in_100_nm_grains": 80, "lattice_thermal_diffusivity_mm2_per_s": 2.8, "isochoric_heat_capacity_MJ_per_m3_K": 1.7, "heat_carriers": {"median_free_path_nm": 18, "median_speed_km_per_s": 2.7, "median_lifetime_ps": 6.4, "percent_of_heat_capacity_that_carries_half_the_heat": 3.3}, "heat_carriers_along_the_best_direction": {"median_speed_km_per_s": 2.1, "median_lifetime_ps": 6.0, "percent_of_heat_capacity_that_carries_half_the_heat": 2.3}, "heat_carriers_along_the_worst_direction": {"median_speed_km_per_s": 1.9, "median_lifetime_ps": 12, "percent_of_heat_capacity_that_carries_half_the_heat": 0.36}, "frequency_below_which_heat_is_carried_cm-1": {"50%": 84, "90%": 159}, "percent_of_heat_by_frequency_cm-1": {"0 to 25": 8, "25 to 50": 15, "50 to 75": 18, "75 to 100": 23, "100 to 125": 18, "125 to 150": 7, "150 to 175": 2, "175 to 200": 1, "200 to 225": 1, "225 to 250": 3, "over 250": 3}, "percent_of_heat_by_branch": {"1": 21, "2": 34, "3": 29, "4": 3, "5": 3, "6": 2, "7 to 12": 8}, "modes_that_carry_the_most_heat": [{"branch": 3, "at": "q = (1/19, 0, 0)", "equivalent_wavevectors": 6, "frequency_cm-1": 31, "speed_km_per_s": 6.0, "lifetime_ps": 31, "percent_of_heat": 3.4}, {"branch": 2, "at": "q = (1/19, 0, 1/3)", "equivalent_wavevectors": 6, "frequency_cm-1": 24, "speed_km_per_s": 3.1, "lifetime_ps": 110, "percent_of_heat": 3.0}, {"branch": 3, "at": "q = (0, 0, 1/3)", "equivalent_wavevectors": 2, "frequency_cm-1": 26, "speed_km_per_s": 4.6, "lifetime_ps": 78, "percent_of_heat": 2.1}, {"branch": 2, "at": "q = (1/19, 0, 0)", "equivalent_wavevectors": 6, "frequency_cm-1": 18, "speed_km_per_s": 3.6, "lifetime_ps": 36, "percent_of_heat": 1.4}, {"branch": 1, "at": "q = (0, 1/19, 1/3)", "equivalent_wavevectors": 6, "frequency_cm-1": 24, "speed_km_per_s": 3.1, "lifetime_ps": 47, "percent_of_heat": 1.4}, {"branch": 1, "at": "q = (1/19, 0, 1/3)", "equivalent_wavevectors": 6, "frequency_cm-1": 23, "speed_km_per_s": 3.0, "lifetime_ps": 49, "percent_of_heat": 1.3}, {"branch": 3, "at": "q = (0, 1/19, 1/3)", "equivalent_wavevectors": 6, "frequency_cm-1": 38, "speed_km_per_s": 5.0, "lifetime_ps": 18, "percent_of_heat": 1.3}, {"branch": 2, "at": "q = (2/19, 0, 1/3)", "equivalent_wavevectors": 6, "frequency_cm-1": 38, "speed_km_per_s": 3.1, "lifetime_ps": 56, "percent_of_heat": 1.2}], "heat_capacity_weighted_anharmonic_linewidth_percent_of_frequency": 1.6, "cubic_forces_at_classical_thermal_displacements_percent_of_harmonic": 19, "four_phonon_percent_of_heat_carrying_phonons_scattering": 12, "tunnelling_percent_of_conductivity": 2}, "ground_state": {"method": "r²SCAN", "program": "dft", "energy_above_hull_meV_per_atom": 0, "magnetic_order": "none"}, "notes_on_the_results": {"notes": ["The conductivity would be 19% higher without four-phonon scattering, and 1% lower in the relaxation-time approximation.", "Our own correction for the longest sound waves, which phono3py's mesh samples poorly, gives 6% of the conductivity.", "By the fitted force constants, the lowest optical mode at Γ is 128 cm⁻¹, moving the atoms mostly perpendicular to c, with 79% of its kinetic energy on Na and 21% on Y; and the lowest mode of the waves that double the cell, at q = (0, 0, 3/2), is 51 cm⁻¹, moving the atoms mostly perpendicular to c, with 66% of its kinetic energy on Y and 34% on S.", "A separate calculation of its harmonic spectrum, by frozen waves, found no imaginary mode at its own wavevectors.", "The remaining notes are on the crystal's structure and ground state.", "Learned potentials relaxed some other structures of this formula and put them higher, and DFT didn't calculate them, so one may still be lower."]}, "run_times": {"this_property": ["Drawing of randomly displaced supercells: 1 s on 4 vCPUs (AMD EPYC).", "r²SCAN single point, 106 runs: from 6 s (16 atoms, 12 k-points) to 26 s (28 atoms, 16 k-points) on 4 vCPUs (AMD EPYC), summing to 26 min.", "r²SCAN single point, 6 runs: from 10 s (28 atoms, 18 k-points) to 15 s (32 atoms, 24 k-points) on 16 vCPUs (AMD EPYC), summing to 77 s.", "r²SCAN DFPT permittivity and Born charges with their ground state (4 atoms, 108 k-points, further k-points of its own for the field's response): 14 s on 4 vCPUs (AMD EPYC).", "phono3py and FourPhonon, phonon Boltzmann transport with three-phonon scattering and randomly sampled four-phonon processes, after a fit of force constants to given forces (4 atoms, 3,249 three-phonon q-points): 2.5 min on 16 vCPUs (AMD EPYC).", "Together these used 2.8 vCPU-hours."]}}